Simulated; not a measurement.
{"property": "formation energy and charge levels of a defect in a 2D semiconductor or insulator", "host": "monolayer MoSe₂ (2H)", "formula": "MoSe2", "defect": "K on a site of Se", "symbol": "K_Se", "series": ["Atoms on a site of Se, in monolayer MoSe₂, with what is put in changing", "Monolayers with K on the site of an anion, with the host changing"], "method": "Plane-wave PAW DFT in our DFT code, on a free-standing monolayer that repeats only in its plane, with no symmetry and no vibrations. r²SCAN+rVV10 made 88 rough relaxations in a cell of 48 sites at one k-point, from different sites, remade bonds, random moves and net spins, and from the lowest neutral shapes among 120 relaxations in a learned potential. The search had no starts from the learned potential PET-MAD. In 3,051 other cases its starts gave a neutral form over 0.1 eV (4% of a typical gap) below the other first starts' in 1.0%, and such a form of another defect in 2.4%. That test covered only neutral states. r²SCAN+rVV10 relaxed the lowest few at each charge in the main cell of 108 sites at Γ, and HSE06, which has no dispersion here, relaxed the lowest few of those, and each charge's shape at the next. r²SCAN+rVV10 also tried HSE06's lowest. rev-vdW-DF2 relaxed only r²SCAN+rVV10's lowest, or failing that HSE06's. Each of these three functionals has its own lattice, which is held. Forces were brought under 0.025 eV/Å. The charges from −2 to +2 were tried. The screened hybrid is a single point on HSE06's structure. It is r²SCAN with a share of exact exchange that follows the sheet's calculated screening, from 6% at short range to 100% at long range. Spin–orbit coupling is only in the values that name it, which are single points with any moment along the normal. Each listed charge's lowest state in the main cell was tested by our DFT code's search for lower electronic states. A charged cell is corrected to a lone defect by our own form of the dielectric-slab correction (after Komsa and others, Phys. Rev. X 4, 031044), with r²SCAN+rVV10's static polarisabilities and the far atoms' potentials.", "lab_check_and_known_error": "This kind missed its lab check for levels, sites and ionisation energies, and passed it for the type of doping. The levels were measured by tunnelling in Mo and W dichalcogenides on substrates, while these sheets are free, and are themselves uncertain by 0.1 to 0.35 eV. With spin–orbit shifts added, HSE06's one-electron levels missed 21 measured depths by 0.30 eV on average (14% of the gap, against a mark of 10%), mostly by being shallower, and ordered 87% of clearly different pairs rightly. Its charge transition levels missed 12 by 0.29 eV (15%), the screened hybrid's by 0.27 (14%), and both ordered only 55% rightly. HSE06 had the measured type of doping in 24 of 26 cases, and the site, shape or spin in 10 of 14, some of them measured on thicker crystals, and two hosts' ionisation energies missed by 3% on average. Before doubtful measurements were set aside those were 25 of 29, 10 of 15 and, for three hosts, 6%. No formation energy was checked against a measurement. In r²SCAN+rVV10, and mostly in Mo and W dichalcogenides, a cell about twice as large moved formation energies and levels by 0.02 eV on average (under 1% of the mean energy or gap), though a shallow carrier's can move by 0.2. In that functional VASP repeated 49 formation energies to 0.02 eV on average (0.7% of their mean size), and 99 levels to under 0.01 eV (0.3% of the gap). In 59 cases from across this kind, a search with three times the starts found an HSE06 state that was over 0.1 eV lower (4% of a typical gap) at 10 of 195 charges, by up to 0.85 eV, though at none in a Mo or W dichalcogenide.", "definitions": "A defect counts as named while its guests stay near their sites and no other atom leaves its own by most of a bond. Other defects of the same atoms, such as swaps, weren't searched in full. Charge transition levels are thermodynamic, between the lowest shapes and spins found at each charge, and include the weakly screened energy of charging a sheet in vacuum. Of the band gaps, only the screened hybrid's and G₀W₀'s have that energy too, so a level just beyond another method's edge (a negative depth) can be inside a free sheet's gap. The screened hybrid's depths can be a few tenths of an eV too large, as its gap is mostly wider than G₀W₀'s and lacks spin–orbit coupling. A substrate or a dielectric would narrow the gap, and make donors and acceptors shallower. A carrier spreads over the cell if its mean weight on the outer half of the atoms is over 60% of that on all. A charge that is only such a carrier isn't counted, and a method that doesn't hold a charge has no value for its levels. A defect that is positive at mid-gap acts as a donor, and one that is negative as an acceptor, while a neutral one may still be a deep trap. There two charges are given where a level lies within 0.1 eV, and a neutral defect's spread carrier counts as given up. The screening length is 2π times the in-plane polarisability. One-electron levels are Kohn–Sham eigenvalues above that method's valence band, aligned by the far atoms with no charge correction. They're among the ten bands on either side of the last filled one, less those that spread over the cell. Without spin or spin–orbit coupling each holds two electrons. HSE06's solid reservoirs have r²SCAN+rVV10's cells, which are scaled to its own minimum unless they hold layers, chains or molecules. In a limit that is rich in one of the host's elements, the monolayer sets the other's, and no further compound is considered. A method in which the monolayer is unstable against its elements has no such limits. Heights count from the bent sheet, and nearest atoms are in Å from the defect's middle, with z along the normal. Moments are Hirshfeld's. A small v is a vacancy.", "notes": ["K_Se(0) has opposed moments in HSE06, which favours them, so it may be a broken-symmetry stand-in for the true spin state. Its largest moment is 0.7 μB there, and 0.6 in r²SCAN+rVV10.", "At the charge +2, r²SCAN+rVV10 didn't hold a further hole at the defect.", "In HSE06 the level to the charge -2 lies well inside the conduction band, and isn't listed."], "host_values": {"lattice_constants_Å": {"HSE06": [3.281], "r²SCAN+rVV10": [3.304], "rev-vdW-DF2": [3.304]}, "bonds_in_HSE06_Å": {"Mo–Se": [2.51]}, "band_gap_eV": {"HSE06": 1.98, "screened hybrid": 2.44, "r²SCAN+rVV10": 1.57, "rev-vdW-DF2": 1.49, "r²SCAN+rVV10 with spin–orbit coupling": 1.46, "G₀W₀ from r²SCAN, on HSE06's structure": 2.18}, "valence_band_from_the_vacuum_eV": {"HSE06": -5.72, "screened hybrid": -5.99, "r²SCAN+rVV10": -5.58, "rev-vdW-DF2": -5.53, "r²SCAN+rVV10 with spin–orbit coupling": -5.48}, "static_screening_length_in_r²SCAN+rVV10_Å": 49.5, "carriers_trapped_by_the_perfect_sheet": {"about": "In the same cells and methods, the sheet with no defect was searched for a pair of holes or of electrons that traps itself, from joined atoms and broken bonds, and in HSE06 for a single carrier, from a few distortions. A positive depth means that they are lower trapped than in the band, and a negative one that the state is metastable. No barrier to trapping was calculated, and none of this was checked against a measurement.", "states": [{"carriers": "an electron", "structure_in_HSE06": "No bond is made or broken. The largest moment is 0.53 μB, on Mo.", "transition": "(0/-1)", "below_the_conduction_band_eV": {"HSE06": -0.29, "screened hybrid": -0.07}}]}, "formation_energy_eV_per_formula_unit": {"HSE06": -2.31, "r²SCAN+rVV10": -2.05, "rev-vdW-DF2": -1.85}}, "formation_energy_when_neutral_eV": {"from bcc K and solid Se (P3_121)": {"HSE06": 1.19, "r²SCAN+rVV10": 0.99, "rev-vdW-DF2": 1.12}, "on the two limits": "They are lower bounds, since a guest's own compounds with the host's elements may form first, which can raise them by several eV.", "Mo-rich, with K from bcc K": {"HSE06": 0.03, "r²SCAN+rVV10": -0.03, "rev-vdW-DF2": 0.2}, "Se-rich, with K from bcc K": {"HSE06": 1.19, "r²SCAN+rVV10": 0.99, "rev-vdW-DF2": 1.12}}, "charge_with_the_Fermi_level_at_mid_gap": {"HSE06": "0", "screened hybrid": "0", "r²SCAN+rVV10": "0", "rev-vdW-DF2": "0"}, "charges_stable_within_the_gap": {"HSE06": [1, 0, -1], "screened hybrid": [1, 0, -1]}, "charge_transition_levels": [{"transition": "(+1/0)", "from_the_vacuum_eV": {"HSE06": -5.08, "screened hybrid": -5.07, "r²SCAN+rVV10": -5.08, "rev-vdW-DF2": -5.0, "r²SCAN+rVV10 with spin–orbit coupling": -5.07}, "above_the_valence_band_eV": {"HSE06": 0.64, "screened hybrid": 0.91, "r²SCAN+rVV10": 0.5, "rev-vdW-DF2": 0.53, "r²SCAN+rVV10 with spin–orbit coupling": 0.41}, "below_the_conduction_band_eV": {"HSE06": 1.34, "screened hybrid": 1.52, "r²SCAN+rVV10": 1.07, "rev-vdW-DF2": 0.96, "r²SCAN+rVV10 with spin–orbit coupling": 1.06}}, {"transition": "(0/-1)", "from_the_vacuum_eV": {"HSE06": -4.15, "screened hybrid": -4.12, "r²SCAN+rVV10": -4.14, "rev-vdW-DF2": -4.07, "r²SCAN+rVV10 with spin–orbit coupling": -4.13}, "above_the_valence_band_eV": {"HSE06": 1.58, "screened hybrid": 1.87, "r²SCAN+rVV10": 1.44, "rev-vdW-DF2": 1.46, "r²SCAN+rVV10 with spin–orbit coupling": 1.35}, "below_the_conduction_band_eV": {"HSE06": 0.4, "screened hybrid": 0.57, "r²SCAN+rVV10": 0.13, "rev-vdW-DF2": 0.03, "r²SCAN+rVV10 with spin–orbit coupling": 0.12}}], "agreement_of_the_methods": "HSE06, r²SCAN+rVV10 and rev-vdW-DF2 agree on the sign of the formation energy from the elements, and span 0.20 eV, or 17% of the largest. HSE06, screened hybrid, r²SCAN+rVV10 and rev-vdW-DF2 agree on its charge at mid-gap. From the vacuum, the 4 functionals' (+1/0) levels span 0.08 eV, or 4% of HSE06's gap. From the vacuum, the 4 functionals' (0/-1) levels span 0.08 eV, or 4% of HSE06's gap.", "states": [{"charge": 1, "method": "HSE06", "net_spin_μB": 0, "structure": "One K lies 1.82 Å outwards from a site of Se, with 6 Se at 3.63 (×2), 3.67 (×2) and 3.68 (×2) Å and 3 Mo at 3.95 (×2) and 3.97 Å.", "Bader_charges_e": ["K +0.89"], "one_electron_levels_in_the_gap_eV": {"HSE06": ["1.43 (×2): empty, 72% on Mo, 28% on Se"], "r²SCAN+rVV10 with spin–orbit coupling": ["0.88 (×2): empty", "0.91 (×2): empty"]}, "charge_correction_eV": 0.93, "nearest_atoms": ["K 0.00 0.02 3.40", "Mo 0.00 -1.82 -0.12", "Mo 1.56 0.88 -0.12", "Mo -1.56 0.88 -0.12", "Se 1.59 -2.76 1.59", "Se -1.59 -2.76 1.59", "Se -1.59 2.73 1.58", "Se 1.58 2.73 1.58", "Se 3.17 -0.02 1.59", "Se -3.18 -0.02 1.58", "Se 0.00 -0.02 -1.82"]}, {"charge": 0, "method": "HSE06", "net_spin_μB": 1, "structure": "One K lies 1.59 Å outwards and 0.06 Å sideways from a site of Se, with 6 Se at 3.51 (×2), 3.58 (×2) and 3.59 (×2) Å and 3 Mo at 3.77 and 3.79 (×2) Å.", "largest_moments_μB": ["Mo 0.67", "Mo 0.67", "Mo -0.32", "Mo -0.13"], "Bader_charges_e": ["K +0.87"], "one_electron_levels_in_the_gap_eV": {"HSE06": ["0.50: up, filled, 70% on Mo, 29% on Se", "1.74: up, empty, 74% on Mo, 25% on Se", "1.74: down, empty, 73% on Mo, 25% on Se", "1.93: down, empty, 67% on Mo, 32% on Se"], "r²SCAN+rVV10 with spin–orbit coupling": ["0.56: filled", "1.19: empty", "1.24: empty", "1.38: empty"]}, "nearest_atoms": ["K 0.00 0.03 3.16", "Mo 0.00 -1.82 -0.12", "Mo -1.64 0.85 -0.16", "Mo 1.64 0.85 -0.16", "Se 1.59 -2.77 1.58", "Se -1.60 -2.77 1.58", "Se -1.60 2.71 1.56", "Se 1.60 2.71 1.56", "Se 3.20 -0.04 1.59", "Se -3.21 -0.04 1.59", "Se 0.00 -0.01 -1.82"]}, {"charge": -1, "method": "HSE06", "net_spin_μB": 2, "structure": "One K lies 1.43 Å outwards from a site of Se, with 6 Se at 3.49 Å and 3 Mo at 3.66 Å.", "largest_moments_μB": ["Mo 0.73", "Mo 0.73", "Mo 0.73", "Mo -0.15", "Mo -0.15", "Mo -0.15"], "Bader_charges_e": ["K +0.84"], "one_electron_levels_in_the_gap_eV": {"HSE06": ["0.74 (×2): up, filled, 72% on Mo, 26% on Se", "0.33: down, filled, 70% on Mo, 23% on Se, 7% on K"], "r²SCAN+rVV10 with spin–orbit coupling": ["0.21: filled", "0.80: filled", "0.85: filled"]}, "charge_correction_eV": 0.58, "nearest_atoms": ["K 0.00 0.00 2.99", "Mo 0.00 -1.87 -0.16", "Mo -1.62 0.93 -0.16", "Mo 1.62 0.93 -0.16", "Se -1.59 2.76 1.57", "Se 1.59 -2.76 1.57", "Se 1.59 2.76 1.57", "Se -3.19 0.00 1.57", "Se 3.19 0.00 1.57", "Se -1.60 -2.76 1.57", "Se 0.00 0.00 -1.81"], "next_states_found": [{"higher_by_eV": {"HSE06": 0.18}, "net_spin_μB": 0, "structure": "One K lies 1.42 Å outwards from a site of Se, with 6 Se at 3.47 (×4) and 3.52 (×2) Å and 3 Mo at 3.66 Å. Its moments are opposed (a broken-symmetry state), so this isn't a true gap between multiplets."}, {"higher_by_eV": {"HSE06": 0.34}, "net_spin_μB": 0, "structure": "One K lies 1.46 Å outwards and 0.10 Å sideways from a site of Se, with 6 Se at 3.44 (×4) and 3.59 (×2) Å and 3 Mo at 3.65 (×2) and 3.71 Å. Of the host's atoms, these have drawn together: Mo–Mo from 3.28 to 2.92 Å."}]}], "run_times": ["r²SCAN+rVV10 single point in our DFT code (48 atoms): 16 s on 4 vCPUs (AMD EPYC).", "r²SCAN+rVV10 rough relaxations of the search, up to eight in turn, in our DFT code, 23 runs (48 atoms): 43 to 9,324 s each on 4 vCPUs (AMD EPYC 9755).", "relaxations with a learned potential, and not DFT (48 atoms): 5 s on one shared H100.", "r²SCAN+rVV10 single point in our DFT code, 6 runs (108 atoms): 37 to 201 s each on 16 vCPUs (AMD EPYC, AMD EPYC 9755).", "r²SCAN+rVV10 relaxation in our DFT code, 8 runs (108 atoms): 120 to 1,615 s each on 16 vCPUs (AMD EPYC 9755).", "HSE06 single point in our DFT code (108 atoms): 18 s on one H200.", "HSE06 relaxation in our DFT code, 8 runs (108 atoms): 12 to 52 s each on one H100.", "HSE06 search for a lower electronic state in our DFT code, 4 runs (108 atoms): 43 to 70 s each on one H100.", "r²SCAN+rVV10 search for a lower electronic state in our DFT code, 5 runs (108 atoms): 377 to 2,356 s each on 16 vCPUs (AMD EPYC 9755, Intel Xeon 6975P-C).", "screened hybrid single point in our DFT code (108 atoms): 23 s on one H200.", "screened hybrid single point with a search for a lower electronic state in our DFT code, 4 runs (108 atoms): 44 to 151 s each on one H100.", "rev-vdW-DF2 single point in our DFT code (108 atoms): 30 s on 16 vCPUs (AMD EPYC).", "rev-vdW-DF2 relaxation with a search for a lower electronic state in our DFT code, 4 runs (108 atoms): 101 to 430 s each on 16 vCPUs (AMD EPYC 9755).", "r²SCAN+rVV10 spin–orbit single point in our DFT code (108 atoms): 14 s on one H200.", "r²SCAN+rVV10 spin–orbit single point with a search for a lower electronic state in our DFT code, 4 runs (108 atoms): 21 to 52 s each on one H100."]}